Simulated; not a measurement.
{"series": "Responses to fields and strains: AlN with 1 X on cation sites and 1 C on anion sites, in a cell of 48 formula units, stress-free", "what_changes": "the element X", "about": "These values are gathered from the members' own records, and the series may have further members that aren't given here. A pair of members is compared in the methods that have both. The methods disagree on it if two put it in opposite orders, each by more than any stated margin, and it's otherwise too close to tell if one is within that margin. Signs are counted likewise. A percentage is null where the mean size is within the margin. Agreement between methods doesn't show that they're right.", "quantities": [{"quantity": "the wurtzite phase's static permittivity along c", "methods_and_checks": ["DFT, for one domain at 0 K, from structures that the learned potential PET-MAD proposed. Each functional has its own relaxations. Against measurements, the static permittivity of stress-free cells in r²SCAN+rVV10 had errors of −35 to +15% (9 values) in AlN and its alloys."], "members": [{"member": "Si", "r²SCAN+rVV10": 9.27, "r²SCAN": 9.29, "PBEsol": 9.93, "LDA": 9.66, "HSE06": 9.26}, {"member": "Ti", "r²SCAN+rVV10": 9.59, "r²SCAN": 9.61, "PBEsol": 10.28, "LDA": 10.01, "HSE06": 9.59}, {"member": "Hf", "r²SCAN+rVV10": 10.16, "r²SCAN": 10.21, "PBEsol": 10.94, "LDA": 10.65, "HSE06": 10.15}], "agreement": {"margin": 0.05, "all methods": {"on_each_member's_sign": {"agree": 3, "disagree": 0}, "on_each_pair's_order": {"agree": 3, "disagree": 0}}, "r²SCAN against r²SCAN+rVV10": {"on_each_member's_sign": {"agree": 3, "disagree": 0}, "on_each_pair's_order": {"agree": 3, "disagree": 0}, "mean_difference": 0.03, "mean_absolute_difference_as_percent_of_the_mean_size": 0.3, "mean_absolute_difference_in_changes_between_members_as_percent_of_their_mean_size": 3.4}, "PBEsol against r²SCAN+rVV10": {"on_each_member's_sign": {"agree": 3, "disagree": 0}, "on_each_pair's_order": {"agree": 3, "disagree": 0}, "mean_difference": 0.71, "mean_absolute_difference_as_percent_of_the_mean_size": 7.3, "mean_absolute_difference_in_changes_between_members_as_percent_of_their_mean_size": 13.5}, "LDA against r²SCAN+rVV10": {"on_each_member's_sign": {"agree": 3, "disagree": 0}, "on_each_pair's_order": {"agree": 3, "disagree": 0}, "mean_difference": 0.433, "mean_absolute_difference_as_percent_of_the_mean_size": 4.5, "mean_absolute_difference_in_changes_between_members_as_percent_of_their_mean_size": 11.2}, "HSE06 against r²SCAN+rVV10": {"on_each_member's_sign": {"agree": 3, "disagree": 0}, "on_each_pair's_order": {"agree": 3, "disagree": 0}, "mean_difference": -0.00667, "mean_absolute_difference_as_percent_of_the_mean_size": 0.1, "mean_absolute_difference_in_changes_between_members_as_percent_of_their_mean_size": 1.1}}}, {"quantity": "the wurtzite phase's e33, in C/m²", "methods_and_checks": ["DFT, for one domain at 0 K, from structures that the learned potential PET-MAD proposed. Each functional has its own relaxations. Against measurements, the constants e of stress-free cells in r²SCAN+rVV10 had errors of −13 to +24% (14 values) in AlN and its alloys."], "members": [{"member": "Si", "r²SCAN+rVV10": 1.51, "r²SCAN": 1.46, "PBEsol": 1.59, "LDA": 1.65, "HSE06": 1.53}, {"member": "Ti", "r²SCAN+rVV10": 1.54, "r²SCAN": 1.49, "PBEsol": 1.62, "LDA": 1.68, "HSE06": 1.56}, {"member": "Hf", "r²SCAN+rVV10": 1.74, "r²SCAN": 1.7, "PBEsol": 1.83, "LDA": 1.88, "HSE06": 1.75}], "agreement": {"margin": 0.015, "all methods": {"on_each_member's_sign": {"agree": 3, "disagree": 0}, "on_each_pair's_order": {"agree": 3, "disagree": 0}}, "r²SCAN against r²SCAN+rVV10": {"on_each_member's_sign": {"agree": 3, "disagree": 0}, "on_each_pair's_order": {"agree": 3, "disagree": 0}, "mean_difference": -0.0467, "mean_absolute_difference_as_percent_of_the_mean_size": 2.9, "mean_absolute_difference_in_changes_between_members_as_percent_of_their_mean_size": 4.3}, "PBEsol against r²SCAN+rVV10": {"on_each_member's_sign": {"agree": 3, "disagree": 0}, "on_each_pair's_order": {"agree": 3, "disagree": 0}, "mean_difference": 0.0833, "mean_absolute_difference_as_percent_of_the_mean_size": 5.2, "mean_absolute_difference_in_changes_between_members_as_percent_of_their_mean_size": 4.3}, "LDA against r²SCAN+rVV10": {"on_each_member's_sign": {"agree": 3, "disagree": 0}, "on_each_pair's_order": {"agree": 3, "disagree": 0}, "mean_difference": 0.14, "mean_absolute_difference_as_percent_of_the_mean_size": 8.8, "mean_absolute_difference_in_changes_between_members_as_percent_of_their_mean_size": 0.0}, "HSE06 against r²SCAN+rVV10": {"on_each_member's_sign": {"agree": 3, "disagree": 0}, "on_each_pair's_order": {"agree": 3, "disagree": 0}, "mean_difference": 0.0167, "mean_absolute_difference_as_percent_of_the_mean_size": 1.0, "mean_absolute_difference_in_changes_between_members_as_percent_of_their_mean_size": 4.3}}}, {"quantity": "the wurtzite phase's d33 with its plane clamped, in pm/V", "methods_and_checks": ["DFT, for one domain at 0 K, from structures that the learned potential PET-MAD proposed. Each functional has its own relaxations. Against measurements, the constants d of stress-free cells in r²SCAN+rVV10 had errors of −22 to +28% (9 values) in AlN and its alloys."], "members": [{"member": "Si", "r²SCAN+rVV10": 3.92, "r²SCAN": 3.8, "PBEsol": 4.48, "LDA": 4.44, "HSE06": 4.02}, {"member": "Ti", "r²SCAN+rVV10": 4.11, "r²SCAN": 3.99, "PBEsol": 4.72, "LDA": 4.67, "HSE06": 4.2}, {"member": "Hf", "r²SCAN+rVV10": 4.7, "r²SCAN": 4.61, "PBEsol": 5.4, "LDA": 5.31, "HSE06": 4.77}], "agreement": {"margin": 0.05, "all methods": {"on_each_member's_sign": {"agree": 3, "disagree": 0}, "on_each_pair's_order": {"agree": 3, "disagree": 0}}, "r²SCAN against r²SCAN+rVV10": {"on_each_member's_sign": {"agree": 3, "disagree": 0}, "on_each_pair's_order": {"agree": 3, "disagree": 0}, "mean_difference": -0.11, "mean_absolute_difference_as_percent_of_the_mean_size": 2.6, "mean_absolute_difference_in_changes_between_members_as_percent_of_their_mean_size": 3.8}, "PBEsol against r²SCAN+rVV10": {"on_each_member's_sign": {"agree": 3, "disagree": 0}, "on_each_pair's_order": {"agree": 3, "disagree": 0}, "mean_difference": 0.623, "mean_absolute_difference_as_percent_of_the_mean_size": 14.7, "mean_absolute_difference_in_changes_between_members_as_percent_of_their_mean_size": 17.9}, "LDA against r²SCAN+rVV10": {"on_each_member's_sign": {"agree": 3, "disagree": 0}, "on_each_pair's_order": {"agree": 3, "disagree": 0}, "mean_difference": 0.563, "mean_absolute_difference_as_percent_of_the_mean_size": 13.3, "mean_absolute_difference_in_changes_between_members_as_percent_of_their_mean_size": 11.5}, "HSE06 against r²SCAN+rVV10": {"on_each_member's_sign": {"agree": 3, "disagree": 0}, "on_each_pair's_order": {"agree": 3, "disagree": 0}, "mean_difference": 0.0867, "mean_absolute_difference_as_percent_of_the_mean_size": 2.0, "mean_absolute_difference_in_changes_between_members_as_percent_of_their_mean_size": 3.8}}}, {"quantity": "the wurtzite phase's thickness coupling kt², in %", "methods_and_checks": ["DFT, for one domain at 0 K, from structures that the learned potential PET-MAD proposed. Each functional has its own relaxations. Against measurements, the coupling of stress-free cells in r²SCAN+rVV10 had errors of −4 to +94% (7 values) in AlN and its alloys."], "members": [{"member": "Si", "r²SCAN+rVV10": 6.7, "r²SCAN": 6.3, "PBEsol": 7.5, "LDA": 7.9, "HSE06": 7.0}, {"member": "Ti", "r²SCAN+rVV10": 6.9, "r²SCAN": 6.5, "PBEsol": 7.7, "LDA": 8.1, "HSE06": 7.1}, {"member": "Hf", "r²SCAN+rVV10": 8.3, "r²SCAN": 8.0, "PBEsol": 9.3, "LDA": 9.6, "HSE06": 8.5}], "agreement": {"margin": 0.15, "all methods": {"on_each_member's_sign": {"agree": 3, "disagree": 0}, "on_each_pair's_order": {"agree": 2, "disagree": 0, "too_close_to_tell": 1}}, "r²SCAN against r²SCAN+rVV10": {"on_each_member's_sign": {"agree": 3, "disagree": 0}, "on_each_pair's_order": {"agree": 3, "disagree": 0}, "mean_difference": -0.367, "mean_absolute_difference_as_percent_of_the_mean_size": 5.0, "mean_absolute_difference_in_changes_between_members_as_percent_of_their_mean_size": 6.2}, "PBEsol against r²SCAN+rVV10": {"on_each_member's_sign": {"agree": 3, "disagree": 0}, "on_each_pair's_order": {"agree": 3, "disagree": 0}, "mean_difference": 0.867, "mean_absolute_difference_as_percent_of_the_mean_size": 11.9, "mean_absolute_difference_in_changes_between_members_as_percent_of_their_mean_size": 12.5}, "LDA against r²SCAN+rVV10": {"on_each_member's_sign": {"agree": 3, "disagree": 0}, "on_each_pair's_order": {"agree": 3, "disagree": 0}, "mean_difference": 1.23, "mean_absolute_difference_as_percent_of_the_mean_size": 16.9, "mean_absolute_difference_in_changes_between_members_as_percent_of_their_mean_size": 6.2}, "HSE06 against r²SCAN+rVV10": {"on_each_member's_sign": {"agree": 3, "disagree": 0}, "on_each_pair's_order": {"agree": 2, "disagree": 0, "too_close_to_tell": 1}, "mean_difference": 0.233, "mean_absolute_difference_as_percent_of_the_mean_size": 3.2, "mean_absolute_difference_in_changes_between_members_as_percent_of_their_mean_size": 6.3}}}, {"quantity": "the wurtzite phase's C33, in GPa", "methods_and_checks": ["DFT, for one domain at 0 K, from structures that the learned potential PET-MAD proposed. Each functional has its own relaxations. Against measurements, the stiffness of stress-free cells in r²SCAN+rVV10 had errors of −16 to +14% (19 values) in AlN and its alloys."], "members": [{"member": "Si", "r²SCAN+rVV10": 385.0, "r²SCAN": 384.0, "PBEsol": 354.0, "LDA": 371.0, "HSE06": 381.0}, {"member": "Ti", "r²SCAN+rVV10": 373.0, "r²SCAN": 373.0, "PBEsol": 343.0, "LDA": 359.0, "HSE06": 370.0}, {"member": "Hf", "r²SCAN+rVV10": 369.0, "r²SCAN": 368.0, "PBEsol": 339.0, "LDA": 355.0, "HSE06": 366.0}], "agreement": {"margin": 1.5, "all methods": {"on_each_member's_sign": {"agree": 3, "disagree": 0}, "on_each_pair's_order": {"agree": 3, "disagree": 0}}, "r²SCAN against r²SCAN+rVV10": {"on_each_member's_sign": {"agree": 3, "disagree": 0}, "on_each_pair's_order": {"agree": 3, "disagree": 0}, "mean_difference": -0.667, "mean_absolute_difference_as_percent_of_the_mean_size": 0.2, "mean_absolute_difference_in_changes_between_members_as_percent_of_their_mean_size": 6.2}, "PBEsol against r²SCAN+rVV10": {"on_each_member's_sign": {"agree": 3, "disagree": 0}, "on_each_pair's_order": {"agree": 3, "disagree": 0}, "mean_difference": -30.3, "mean_absolute_difference_as_percent_of_the_mean_size": 8.1, "mean_absolute_difference_in_changes_between_members_as_percent_of_their_mean_size": 6.2}, "LDA against r²SCAN+rVV10": {"on_each_member's_sign": {"agree": 3, "disagree": 0}, "on_each_pair's_order": {"agree": 3, "disagree": 0}, "mean_difference": -14.0, "mean_absolute_difference_as_percent_of_the_mean_size": 3.7, "mean_absolute_difference_in_changes_between_members_as_percent_of_their_mean_size": 0.0}, "HSE06 against r²SCAN+rVV10": {"on_each_member's_sign": {"agree": 3, "disagree": 0}, "on_each_pair's_order": {"agree": 3, "disagree": 0}, "mean_difference": -3.33, "mean_absolute_difference_as_percent_of_the_mean_size": 0.9, "mean_absolute_difference_in_changes_between_members_as_percent_of_their_mean_size": 6.2}}}]}